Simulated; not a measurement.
{"formula": "CrNb2S6", "space_group": "C2/m", "property": "lattice thermal conductivity", "of": {"temperature_K": 300}, "method": {"name": "the phonons' Boltzmann equation by relaxation times, with three-phonon and isotope scattering but none by electrons or spins, and wave-like tunnelling between branches, on forces from r²SCAN+rVV10", "program": "The DFT code and phono3py 4.13, with our own scripts for the force constants", "known_error": "In our tests near 300 K, some in PBEsol, crystals that were too anharmonic for this method or had imaginary modes came out at 0.3 to 4 times the measured value."}, "notes": ["The crystal is taken as perfectly ordered, and any mixing of its elements on one kind of site, as in a solid solution, would usually lower the conductivity, and greatly if their masses differ widely.", "The forces are those of the ferromagnetic state that was calculated, at 0 K. Heat that the spins carry is left out, and so is their scattering of phonons. That scattering would lower the lattice's part, above all where the spins are disordered. In r²SCAN+rVV10 the crystal has no gap, or one of under 0.1 eV. Heat that electrons carry, which is most of a good metal's, is left out, and so is their scattering of phonons. In our test, InAs, InSb and black phosphorus, whose calculated gaps are under 0.1 eV, came within 13% of their measured conductivities. Cu, TiC and θ-TaN came within 15% of the lattice's part in published calculations that have that scattering, but W was 4 times as high. Al was about 2 to 3.5 times as high as published even without it. TiN, HfN, TaC and NbC, which were checked for their high values, were 4 to 9 times as high as published lattice parts.", "The supercells' electrons are smeared by 0.2 eV, which weakens any anomaly that comes from the Fermi surface.", "Wavevectors q are in the reciprocal axes of the conventional cell.", "The remaining notes are on the crystal's structure and ground state.", "Without a U, r²SCAN+rVV10 can turn an insulating sulfide or selenide with moments into a metal, as r²SCAN did GaV₄S₈ in our tests, though most such metals had no gap in HSE06 either.", "r²SCAN+rVV10 can give a metal moments that are too large, or that the real one lacks, and can choose the wrong order."], "caution": "Some of these results are doubtful; see the notes after them.", "structure": {"cell": {"a": 15.398, "b": 3.391, "c": 7.18, "beta": 107.96}, "sites": [["Cr", "2a", 0, 0, 0], ["Nb", "4i", 0.3429, 0, 0.6737], ["S", "4i", 0.1631, 0, 0.0827], ["S", "4i", 0.1685, 0, 0.5831], ["S", "4i", 0.4953, 0, 0.2339]], "relaxed_in": "r²SCAN+rVV10", "starting_structure": "a calculated one from the Alexandria database"}, "values": {"conductivity_W_per_m_K": null}, "ground_state": {"method": "r²SCAN+rVV10", "program": "dft", "energy_above_hull_meV_per_atom": 52, "magnetic_order": "ferromagnetic", "kind_of_order_is_decided_in_this_method": false}, "notes_on_the_results": {"notes": ["The conductivity isn't settled, since the fitted force constants give imaginary phonons, among them one of 60i cm⁻¹ at q = (1, 3/17, −4/9) (in the Brillouin zone of C2/m), moving the atoms mostly along b, with 93% of its kinetic energy on Nb. That may be the fit's error or a real instability.", "With the imaginary modes simply left out, phono3py gives 1.9 W/(m K) at 300 K, as a mean over directions, with principal values from 0.94 to 2.6. That is by relaxation times and tunnelling, and without four-phonon scattering. It may be far off, and counts as no value. In our test in DFT, five real crystals with modes of up to 110i cm⁻¹ came out at 0.3 to 1.9 times their measured conductivities.", "A separate calculation of its harmonic spectrum, by frozen waves, found no imaginary mode at its own wavevectors.", "The remaining notes are on the crystal's structure and ground state.", "The magnetic order is undecided, since the lowest states are too close to rank with confidence."]}, "run_times": {"this_property": ["Drawing of randomly displaced supercells: 1 s on 4 vCPUs (Intel Xeon).", "r²SCAN+rVV10 single point, 162 runs (spin-polarised): from 14 s (27 atoms, 3×3×3 k-mesh) to 77 s (45 atoms, 48 k-points) on 16 vCPUs (AMD EPYC), summing to 1.8 h.", "phono3py, harmonic phonons, after a fit of force constants to given forces (9 atoms, 918 q-points): 50 s on 16 vCPUs (AMD EPYC).", "phono3py, phonon Boltzmann transport by relaxation times with three-phonon scattering, after a fit of force constants to given forces (9 atoms, 918 q-points): 2.7 min on 16 vCPUs (AMD EPYC).", "Together these used 30 vCPU-hours."]}}